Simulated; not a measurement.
{"formula": "K2LaNpO6", "space_group": "Fm-3m", "property": "effective masses", "method": {"name": "r²SCAN without spin–orbit coupling or phonons, as the bare bands' conductivity masses, averaged over each edge's carriers at 300 K", "program": "The DFT code and BoltzTraP2 26.3.1"}, "notes": ["The distance to the next band is the least at one k-point, among the states within 0.1 eV of the edge.", "Values are capped at 50 mₑ. A heavier mass is only rough, and the interpolation's noise can make it far too light.", "In reality an actinide's 5f bands are much changed by spin–orbit coupling and by correlation, which are left out, so the figures for any edge that is made of them are only a rough guide.", "The remaining notes are on the crystal's structure and ground state.", "Where empty 5f levels set the gap, that in r²SCAN can be far narrower than a hybrid functional's, and we haven't tested it against measurement.", "With spin–orbit coupling a gap in r²SCAN is usually too narrow, so it needn't be nearer the real one than the gap without."], "caution": "Some of these results are doubtful; see the notes after them.", "structure": {"cell": {"a": 8.786}, "sites": [["K", "8c", 0.25, 0.25, 0.25], ["La", "4a", 0, 0, 0], ["Np", "4b", 0.5, 0.5, 0.5], ["O", "24e", 0.2708, 0, 0]], "relaxed_in": "r²SCAN", "starting_structure": "a calculated one from the Alexandria database"}, "values": {"electron_mass_mₑ": "over 50", "electron_density_of_states_mass_mₑ": 49, "effective_density_of_conduction_states_at_300_K_per_cm3": 8.5e+21, "conduction_bottom_at": "Γ", "distance_to_the_next_conduction_band_eV": 0.83, "hole_mass_mₑ": 1.7, "hole_density_of_states_mass_mₑ": 6.0, "effective_density_of_valence_states_at_300_K_per_cm3": 3.7e+20, "valence_top_at": "Γ", "distance_to_the_next_valence_band_eV": 0.0}, "ground_state": {"method": "r²SCAN", "program": "dft", "energy_above_hull_meV_per_atom": 26, "magnetic_order": "none"}, "notes_on_the_results": {"notes": ["Electrons, whose edge lies at Γ: 2600 mₑ in all directions. Their density-of-states mass, with all bands and valleys, is 48.7 mₑ. At the edge's own wavevector, the next band lies 1.05 eV higher. Among the states within 0.1 eV of the edge, that vertical distance falls to about 0.83 eV.", "Three bands meet at the valence top, to within 5 meV.", "With spin–orbit coupling the conduction bottom is at L, so the electrons' masses may differ from these.", "The gap of these bands, 1.39 eV, is well under HSE06's with spin–orbit coupling, 2.68, so their edges may be other states than the real ones, or have other shapes."], "on_the_method": {"known_error": "We have no test on bands as narrow as its electrons', whose masses depend strongly on the functional, and whose real carriers often hop as small polarons."}}, "run_times": {"this_property": ["r²SCAN single point with band energies, 3 runs (10 atoms, 4×4×4 k-mesh): from 6 s (bands at 20 k-points) to 20 s (bands at 108 k-points) on 4 vCPUs (Intel Xeon), summing to 33 s.", "r²SCAN single point with band energies, 3 runs (10 atoms, 4×4×4 k-mesh): from 8 s to 16 s (both of those: bands at 320 k-points) on 16 vCPUs (Intel Xeon), summing to 36 s.", "BoltzTraP2, band interpolation and Boltzmann transport (10 atoms, 7 bands, 374 irreducible k-points): 21 s on 4 vCPUs (AMD EPYC).", "Together these used 13 vCPU-minutes."]}}